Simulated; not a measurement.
{"material": "ScGa on c-BN(110)", "family": "contacts to nitride semiconductors", "design": {"semiconductor": "c-BN", "face": "(110)", "contact": "ScGa"}, "name": "ScGa on c-BN(110)", "semiconductor": "c-BN", "semiconductor_face": "(110)", "contact": "ScGa", "contact_structure": "relaxed from COD 2310243", "contact_space_group": "Cmcm", "spin": "none, so any magnetic order is left out", "terminating_element": null, "segregated_element": null, "method": "Periodic cells of alternating semiconductor and contact, each with two interfaces and its own orientation of the contact, which takes the strain. The learned potential PET-MAD chose each cell's endings and arrangement. Our DFT code then relaxed all but the semiconductor's middle in r²SCAN (PAW, 480 eV). A barrier joins r²SCAN's Fermi level to the bulk's HSE06 band edges through the electrostatic potential in that middle, with spin–orbit coupling in the valence edge. It and the interface energy are means of the cell's two interfaces. The interface energy is against the bulk semiconductor and the strained contact, whose strain energy is the learned potential's, at the chemical potentials given, which are in the middle of any range that is left free, and against the pure element for any added atoms. That with no reservoir has each cell at the potentials that favour it least, of those that the two crystals allow. A relaxation has settled once its forces are under 0.12 eV/Å and the next step promises under 0.03 eV, or once they are under 0.35 eV/Å and two steps have gained under 0.03 eV.", "check_against_measurements": {"summary": "This method failed its comparison with measurements on such contacts. Against published electron barriers of 13 contacts on GaN and AlN, it was 1.16 eV off (root mean square), though studies of n-type and p-type layers differ by more than that among themselves. Within one study, the difference between two contacts was 1.00 eV off, which is worse than the 0.42 eV of predicting none. AlGaN₂, BN, most compounds and interface energies are unchecked. That comparison came before the search was made to favour stoichiometric faces, and a rerun of most of its cases was still worse than predicting none. The calculated gaps of GaN and AlN are 3.15 and 5.61 eV, against a measured 3.43 (Liu et al., MRS Proceedings) and 6.02 (Physical Review B 82, 075208, 2010). So these values are this method's, and aren't known to be a real contact's.", "properties": {}}, "notes": ["every interface is clean and at 0 K; the search lets the outer 3 to 4 Å of each crystal mix, which for a reactive metal can take up most or all of the contact, as that may be only 11 Å thick", "the search is short and can miss the lowest arrangement, and the barriers have no image lowering or band bending", "the k-mesh is shifted to leave out the zone's centre, so states at a band's very edge aren't sampled; a negative barrier means that the Fermi level lies in the band, and its size is rough", "VASP supplied the band edges' small steps from the k-mesh to the true extrema, and the spin–orbit shift", "in choosing the cells, any more or less N than a stoichiometric face has was priced at whichever end of the semiconductor's range of chemical potentials favours it least"], "caution": "Some of these results are doubtful; see the notes after them.", "electron_barrier_eV": 3.04, "hole_barrier_eV": 2.74, "hse06_band_gap_eV": 5.78, "interface_energy_J_per_m2": 2.0, "interface_energy_with_no_reservoir_J_per_m2": 2.82, "values_are": "means over the cells", "cells_without_a_result": 0, "barrier_standard_error_eV": 0.31, "barrier_standard_error_is": "from these cells' scatter", "chemical_potentials_against_the_elements_eV": {"B": -1.32, "N": -1.32, "Sc": -0.7, "Ga": -0.7}, "cells": [{"contact_face": "(110)", "contact_strains_percent": [-6.6, -6.7], "area_angstrom2": 36.9, "formula": "B57Ga12N60Sc16", "electron_barrier_eV": 3.37, "hole_barrier_eV": 2.41, "interface_energy_J_per_m2": 1.27, "rough_electron_barriers_at_the_semiconductors_upper_and_lower_faces_from_the_field_in_its_middle_eV": [3.8, 2.94], "k_mesh": [4, 4, 1], "largest_force_eV_per_angstrom": 0.209, "relaxation_settled": true, "thickest_mixed_layer_angstrom": 0.0, "contact_atoms": 28, "contact_atoms_over_3.6_angstrom_from_the_semiconductors": 16, "structure_from_the_learned_potential": {"lattice_angstrom": [[5.11, 3.613, 0.0], [-5.11, 3.613, 0.0], [-1.066, 2.253, 32.992]], "species": ["Ga", "Ga", "Ga", "Ga", "Sc", "Sc", "Sc", "Sc", "N", "N", "N", "N", "B", "B", "B", "B", "B", "N", "N", "N", "N", "B", "B", "N", "N", "B", "N", "N", "B", "B", "B", "B", "B", "N", "N", "N", "N", "B", "B", "N", "N", "B", "B", "B", "N", "N", "B", "N", "N", "N", "N", "B", "B", "B", "B", "N", "N", "N", "N", "B", "B", "B", "B", "N", "N", "N", "N", "B", "B", "B", "B", "N", "N", "N", "N", "B", "B", "B", "B", "N", "N", "N", "N", "B", "B", "B", "B", "N", "N", "N", "N", "B", "B", "B", "B", "N", "N", "N", "N", "B", "B", "B", "B", "B", "B", "N", "N", "N", "N", "B", "B", "N", "N", "N", "N", "B", "B", "B", "B", "B", "B", "N", "N", "N", "N", "Sc", "Sc", "Sc", "Sc", "Ga", "Ga", "Ga", "Ga", "Sc", "Sc", "Sc", "Sc", "Ga", "Ga", "Ga", "Ga", "Sc", "Sc", "Sc", "Sc"], "cartesian_positions_angstrom": [[0.154, 4.599, -13.423], [0.097, 0.866, -13.411], [3.508, 2.606, -13.002], [-1.409, 2.752, -12.947], [-3.75, 2.863, -11.627], [1.152, 2.846, -11.6], [3.814, 4.085, -10.858], [-1.268, 4.746, -10.419], [0.106, 6.37, -9.716], [2.45, 2.752, -9.694], [-0.031, 2.666, -9.59], [-2.523, 2.673, -9.576], [1.276, 5.504, -9.464], [1.281, 1.898, -9.45], [-1.275, 2.054, -9.226], [2.528, 3.577, -8.352], [-5.085, 3.569, -8.361], [3.834, 4.475, -8.363], [1.285, 0.893, -8.301], [1.266, 4.504, -8.3], [-1.277, 4.443, -8.247], [-2.546, 3.645, -8.218], [-0.009, 3.645, -8.218], [2.542, 2.701, -7.047], [-0.005, 6.317, -7.05], [-1.283, 5.405, -7.043], [-2.571, 2.689, -7.002], [0.007, 2.69, -7.002], [1.278, 1.798, -6.998], [1.263, 5.411, -6.998], [-1.282, 1.812, -6.967], [2.55, 3.599, -5.749], [-0.004, -0.01, -5.751], [-1.286, 0.887, -5.752], [1.274, 4.503, -5.739], [1.275, 0.893, -5.744], [-1.285, 4.507, -5.736], [-0.004, 3.61, -5.717], [-2.56, 3.605, -5.716], [2.549, 2.71, -4.479], [0.001, 6.317, -4.481], [-1.283, 5.421, -4.465], [1.279, 1.804, -4.456], [1.281, 5.415, -4.454], [-0.002, 2.704, -4.462], [-2.557, 2.707, -4.46], [-1.281, 1.806, -4.457], [1.278, 4.517, -3.194], [-1.278, 4.517, -3.194], [-1.278, 0.903, -3.194], [1.278, 0.903, -3.194], [-2.555, 3.613, -3.194], [0.0, 0.0, -3.194], [0.0, 3.613, -3.194], [2.555, 3.613, -3.194], [-2.555, 2.71, -1.916], [0.0, 6.323, -1.916], [0.0, 2.71, -1.916], [2.555, 2.71, -1.916], [-1.278, 5.42, -1.916], [1.278, 1.807, -1.916], [1.278, 5.42, -1.916], [-1.278, 1.807, -1.916], [-1.278, 4.517, -0.639], [1.278, 0.903, -0.639], [1.278, 4.517, -0.639], [-1.278, 0.903, -0.639], [-5.11, 3.613, -0.639], [2.555, 3.613, -0.639], [-2.555, 3.613, -0.639], [0.0, 3.613, -0.639], [0.0, 6.323, 0.639], [2.555, 2.71, 0.639], [-2.555, 2.71, 0.639], [0.0, 2.71, 0.639], [1.278, 1.807, 0.639], [-1.278, 1.807, 0.639], [-1.278, 5.42, 0.639], [1.278, 5.42, 0.639], [1.278, 0.903, 1.916], [-1.278, 0.903, 1.916], [-1.278, 4.517, 1.916], [1.278, 4.517, 1.916], [2.555, 3.613, 1.916], [0.0, 3.613, 1.916], [-5.11, 3.613, 1.916], [-2.555, 3.613, 1.916], [2.555, 2.71, 3.194], [0.0, 2.71, 3.194], [0.0, 6.323, 3.194], [-2.555, 2.71, 3.194], [-1.278, 1.807, 3.194], [1.278, 5.42, 3.194], [1.278, 1.807, 3.194], [-1.278, 5.42, 3.194], [1.279, 4.525, 4.471], [-1.279, 4.51, 4.463], [1.278, 0.913, 4.47], [-1.274, 0.896, 4.465], [2.55, 3.612, 4.47], [0.013, -0.004, 4.47], [-2.563, 3.611, 4.467], [0.009, 3.613, 4.469], [-1.279, 1.813, 5.718], [-1.276, 5.426, 5.716], [-0.01, 2.706, 5.754], [2.562, 2.708, 5.755], [-2.548, 2.709, 5.753], [-0.008, 6.321, 5.757], [1.278, 1.793, 5.779], [1.278, 5.41, 5.775], [-3.834, 4.461, 6.988], [1.285, 4.468, 6.987], [-1.28, 4.554, 7.024], [-1.275, 0.952, 7.026], [-2.576, 3.63, 7.037], [2.544, 3.635, 7.037], [0.024, 3.637, 7.036], [0.016, 0.022, 7.038], [-1.281, 5.659, 8.092], [-1.273, 2.052, 8.092], [2.623, 2.798, 8.396], [-2.479, 2.8, 8.397], [-0.068, 2.813, 8.405], [-0.075, 6.419, 8.402], [1.274, 1.319, 9.071], [1.277, 4.935, 9.07], [3.852, 3.156, 10.226], [-1.258, 3.155, 10.227], [-3.65, 3.139, 11.561], [1.463, 3.146, 11.561], [-0.138, 1.342, 12.003], [-0.144, 4.951, 12.004], [2.58, 4.959, 13.346], [-2.541, 4.956, 13.343], [0.111, 6.755, 14.214], [0.124, 3.159, 14.23], [2.803, 3.141, 15.519], [-2.289, 3.159, 15.517], [1.205, 1.321, 16.05], [1.223, 4.975, 16.067], [-1.227, 1.344, 17.358], [-1.175, 4.973, 17.373], [-3.629, 3.199, 18.271], [1.432, 3.089, 18.176]]}, "structure_relaxed_in_r2scan": {"lattice_angstrom": [[5.11, 3.613, 0.0], [-5.11, 3.613, 0.0], [-1.151, 2.178, 33.095]], "species": ["Ga", "Ga", "Ga", "Ga", "Sc", "Sc", "Sc", "Sc", "N", "N", "N", "N", "B", "B", "B", "B", "B", "N", "N", "N", "N", "B", "B", "N", "N", "B", "N", "N", "B", "B", "B", "B", "B", "N", "N", "N", "N", "B", "B", "N", "N", "B", "B", "B", "N", "N", "B", "N", "N", "N", "N", "B", "B", "B", "B", "N", "N", "N", "N", "B", "B", "B", "B", "N", "N", "N", "N", "B", "B", "B", "B", "N", "N", "N", "N", "B", "B", "B", "B", "N", "N", "N", "N", "B", "B", "B", "B", "N", "N", "N", "N", "B", "B", "B", "B", "N", "N", "N", "N", "B", "B", "B", "B", "B", "B", "N", "N", "N", "N", "B", "B", "N", "N", "N", "N", "B", "B", "B", "B", "B", "B", "N", "N", "N", "N", "Sc", "Sc", "Sc", "Sc", "Ga", "Ga", "Ga", "Ga", "Sc", "Sc", "Sc", "Sc", "Ga", "Ga", "Ga", "Ga", "Sc", "Sc", "Sc", "Sc"], "cartesian_positions_angstrom": [[0.166, 4.661, -13.498], [0.082, 0.965, -13.472], [3.499, 2.685, -13.016], [-1.484, 2.839, -12.959], [-3.793, 3.013, -11.553], [1.118, 2.92, -11.567], [3.728, 4.16, -10.81], [-1.333, 4.815, -10.362], [0.088, 6.404, -9.709], [2.457, 2.793, -9.666], [-0.029, 2.694, -9.584], [-2.52, 2.69, -9.576], [1.277, 5.476, -9.536], [1.3, 1.84, -9.546], [-1.272, 2.097, -9.199], [2.529, 3.602, -8.36], [-5.088, 3.591, -8.37], [3.837, 4.512, -8.317], [1.285, 0.9, -8.305], [1.266, 4.525, -8.31], [-1.283, 4.457, -8.235], [-2.549, 3.642, -8.242], [-0.009, 3.65, -8.254], [2.553, 2.712, -7.05], [-0.0, 6.321, -7.051], [-1.279, 5.417, -7.054], [-2.565, 2.698, -6.996], [0.015, 2.703, -6.999], [1.287, 1.806, -7.014], [1.269, 5.42, -7.014], [-1.274, 1.824, -6.966], [2.553, 3.61, -5.762], [0.005, -0.004, -5.76], [-1.276, 0.895, -5.749], [1.276, 4.515, -5.742], [1.281, 0.901, -5.743], [-1.277, 4.519, -5.738], [-0.0, 3.619, -5.728], [-2.553, 3.617, -5.728], [2.555, 2.71, -4.48], [0.004, 6.324, -4.477], [-1.274, 5.42, -4.473], [1.278, 1.806, -4.465], [1.277, 5.42, -4.463], [0.001, 2.707, -4.466], [-2.551, 2.704, -4.466], [-1.272, 1.804, -4.462], [1.278, 4.517, -3.194], [-1.278, 4.517, -3.194], [-1.278, 0.903, -3.194], [1.278, 0.903, -3.194], [-2.555, 3.613, -3.194], [0.0, 0.0, -3.194], [0.0, 3.613, -3.194], [2.555, 3.613, -3.194], [-2.555, 2.71, -1.916], [0.0, 6.323, -1.916], [0.0, 2.71, -1.916], [2.555, 2.71, -1.916], [-1.278, 5.42, -1.916], [1.278, 1.807, -1.916], [1.278, 5.42, -1.916], [-1.278, 1.807, -1.916], [-1.278, 4.517, -0.639], [1.278, 0.903, -0.639], [1.278, 4.517, -0.639], [-1.278, 0.903, -0.639], [-5.11, 3.613, -0.639], [2.555, 3.613, -0.639], [-2.555, 3.613, -0.639], [0.0, 3.613, -0.639], [0.0, 6.323, 0.639], [2.555, 2.71, 0.639], [-2.555, 2.71, 0.639], [0.0, 2.71, 0.639], [1.278, 1.807, 0.639], [-1.278, 1.807, 0.639], [-1.278, 5.42, 0.639], [1.278, 5.42, 0.639], [1.278, 0.903, 1.916], [-1.278, 0.903, 1.916], [-1.278, 4.517, 1.916], [1.278, 4.517, 1.916], [2.555, 3.613, 1.916], [0.0, 3.613, 1.916], [-5.11, 3.613, 1.916], [-2.555, 3.613, 1.916], [2.555, 2.71, 3.194], [0.0, 2.71, 3.194], [0.0, 6.323, 3.194], [-2.555, 2.71, 3.194], [-1.278, 1.807, 3.194], [1.278, 5.42, 3.194], [1.278, 1.807, 3.194], [-1.278, 5.42, 3.194], [1.28, 4.515, 4.465], [-1.274, 4.511, 4.463], [1.278, 0.902, 4.464], [-1.276, 0.904, 4.468], [2.553, 3.616, 4.469], [0.004, 0.003, 4.469], [-2.558, 3.616, 4.47], [0.009, 3.613, 4.472], [-1.278, 1.822, 5.718], [-1.28, 5.433, 5.71], [-0.008, 2.708, 5.75], [2.561, 2.71, 5.748], [-2.548, 2.708, 5.746], [-0.011, 6.322, 5.746], [1.277, 1.8, 5.77], [1.275, 5.414, 5.771], [-3.833, 4.466, 6.984], [1.278, 4.466, 6.984], [-1.28, 4.562, 7.011], [-1.277, 0.945, 7.015], [-2.577, 3.635, 7.024], [2.534, 3.635, 7.026], [0.02, 3.639, 7.026], [0.021, 0.022, 7.025], [-1.276, 5.67, 8.05], [-1.277, 2.057, 8.049], [2.633, 2.8, 8.405], [-2.478, 2.8, 8.404], [-0.079, 2.812, 8.402], [-0.078, 6.426, 8.403], [1.258, 1.301, 9.071], [1.257, 4.914, 9.071], [3.822, 3.151, 10.188], [-1.289, 3.151, 10.187], [-3.673, 3.154, 11.548], [1.439, 3.158, 11.548], [-0.204, 1.35, 12.056], [-0.205, 4.959, 12.054], [2.522, 4.966, 13.409], [-2.594, 4.964, 13.4], [0.032, 6.766, 14.224], [0.039, 3.161, 14.235], [2.745, 3.152, 15.56], [-2.351, 3.163, 15.564], [1.111, 1.337, 16.074], [1.108, 4.976, 16.093], [-1.298, 1.349, 17.394], [-1.278, 4.98, 17.437], [-3.734, 3.186, 18.258], [1.319, 3.122, 18.197]]}}, {"contact_face": "(010)", "contact_strains_percent": [-5.3, -6.6], "area_angstrom2": 55.4, "formula": "B96Ga24N96Sc24", "electron_barrier_eV": 2.41, "hole_barrier_eV": 3.37, "interface_energy_J_per_m2": 2.61, "k_mesh": [4, 4, 1], "largest_force_eV_per_angstrom": 0.328, "relaxation_settled": true, "thickest_mixed_layer_angstrom": 0.0, "contact_atoms": 48, "contact_atoms_over_3.6_angstrom_from_the_semiconductors": 32, "structure_from_the_learned_potential": {"lattice_angstrom": [[0.0, 7.227, 0.0], [-7.665, 0.0, 0.0], [-1.294, -0.003, 37.155]], "species": ["Sc", "Sc", "Sc", "Sc", "Ga", "Ga", "Ga", "Ga", "Ga", "Ga", "Ga", "Ga", "Sc", "Sc", "Sc", "Sc", "N", "N", "N", "N", "N", "N", "B", "B", "B", "B", "B", "B", "N", "N", "N", "N", "B", "B", "B", "B", "N", "B", "N", "B", "N", "N", "N", "N", "N", "N", "B", "B", "B", "B", "B", "B", "N", "N", "B", "N", "B", "B", "N", "B", "N", "B", "B", "N", "N", "N", "N", "N", "N", "B", "N", "B", "B", "B", "B", "B", "N", "N", "N", "N", "N", "N", "B", "B", "B", "B", "B", "B", "N", "N", "N", "N", "N", "N", "B", "B", "B", "B", "B", "B", "N", "N", "N", "N", "N", "N", "B", "B", "B", "B", "B", "B", "N", "N", "N", "N", "N", "N", "B", "B", "B", "B", "B", "B", "N", "N", "N", "N", "N", "N", "B", "B", "B", "B", "B", "B", "N", "N", "N", "N", "N", "N", "B", "B", "B", "B", "B", "B", "B", "B", "B", "N", "N", "B", "B", "B", "N", "N", "N", "N", "B", "N", "N", "B", "B", "B", "N", "B", "N", "N", "B", "N", "B", "B", "B", "B", "B", "B", "N", "N", "N", "N", "N", "N", "N", "B", "B", "N", "B", "B", "B", "B", "N", "N", "N", "N", "B", "B", "B", "B", "B", "B", "N", "N", "N", "N", "N", "N", "Sc", "Sc", "Sc", "Sc", "Ga", "Ga", "Ga", "Ga", "Ga", "Ga", "Ga", "Ga", "Sc", "Sc", "Sc", "Sc", "Sc", "Sc", "Sc", "Sc", "Ga", "Ga", "Ga", "Ga", "Ga", "Ga", "Ga", "Ga", "Sc", "Sc", "Sc", "Sc"], "cartesian_positions_angstrom": [[0.0, 1.153, -14.831], [0.0, 4.766, -14.831], [-3.837, 4.767, -14.802], [-3.837, 1.154, -14.802], [-1.918, 2.958, -14.16], [-1.918, 6.571, -14.16], [-5.75, 2.958, -14.149], [-5.75, 6.572, -14.148], [-1.936, 1.148, -12.495], [-1.936, 4.761, -12.495], [-5.732, 4.761, -12.482], [-5.732, 1.148, -12.481], [-0.005, 2.968, -11.826], [-0.004, 6.582, -11.825], [-3.831, 2.983, -11.605], [-3.831, 6.596, -11.604], [-7.663, 2.636, -9.617], [-7.661, 6.249, -9.614], [-5.081, 2.629, -9.569], [-2.582, 6.243, -9.568], [-2.582, 2.63, -9.57], [-5.078, 6.251, -9.566], [-6.365, 5.552, -9.406], [-1.291, 1.938, -9.403], [-6.371, 1.933, -9.404], [-1.291, 5.552, -9.407], [-3.832, 5.522, -9.321], [-3.831, 1.907, -9.322], [-6.386, 4.475, -8.354], [-1.28, 0.86, -8.35], [-6.378, 0.853, -8.348], [-1.278, 4.474, -8.356], [0.004, 3.599, -8.32], [-7.664, -0.014, -8.314], [-2.555, 7.203, -8.288], [-5.109, 3.591, -8.29], [-3.835, 4.459, -8.29], [-5.094, 7.206, -8.283], [-3.824, 0.849, -8.285], [-2.56, 3.591, -8.289], [-7.666, 2.705, -7.045], [-0.002, 6.314, -7.043], [-2.559, 6.302, -7.021], [-5.109, 2.696, -7.02], [-5.112, 6.306, -7.019], [-2.553, 2.689, -7.021], [-1.274, 1.803, -6.993], [-6.39, 5.414, -6.993], [-6.387, 1.808, -6.994], [-1.277, 5.414, -6.992], [-3.837, 5.406, -6.972], [-3.834, 1.796, -6.963], [-1.28, 0.892, -5.758], [-1.28, 4.507, -5.752], [-7.67, 3.611, -5.741], [-6.394, 4.504, -5.755], [-2.554, -0.008, -5.729], [-5.112, 3.611, -5.727], [-6.387, 0.896, -5.757], [-7.664, -0.001, -5.742], [-3.834, 4.51, -5.737], [-5.109, -0.002, -5.727], [-2.556, 3.607, -5.727], [-3.829, 0.895, -5.731], [-2.557, 6.324, -4.471], [-7.665, 2.712, -4.479], [0.0, 6.318, -4.48], [-5.109, 2.708, -4.472], [-5.115, 6.32, -4.47], [-6.387, 1.81, -4.464], [-2.556, 2.701, -4.47], [-6.386, 5.416, -4.463], [-1.282, 5.422, -4.461], [-1.274, 1.807, -4.464], [-3.833, 5.423, -4.452], [-3.834, 1.806, -4.448], [-1.278, 4.517, -3.194], [-1.278, 0.903, -3.194], [-6.387, 4.517, -3.194], [-6.387, 0.903, -3.194], [-3.832, 4.517, -3.194], [-3.832, 0.903, -3.194], [0.0, 0.0, -3.194], [0.0, 3.613, -3.194], [-5.11, 0.0, -3.194], [-5.11, 3.613, -3.194], [-2.555, 0.0, -3.194], [-2.555, 3.613, -3.194], [0.0, 6.323, -1.916], [0.0, 2.71, -1.916], [-5.11, 6.323, -1.916], [-5.11, 2.71, -1.916], [-2.555, 6.323, -1.916], [-2.555, 2.71, -1.916], [-6.387, 1.807, -1.916], [-6.387, 5.42, -1.916], [-3.832, 1.807, -1.916], [-3.832, 5.42, -1.916], [-1.278, 1.807, -1.916], [-1.278, 5.42, -1.916], [-6.387, 0.903, -0.639], [-6.387, 4.517, -0.639], [-3.832, 0.903, -0.639], [-3.832, 4.517, -0.639], [-1.278, 0.903, -0.639], [-1.278, 4.517, -0.639], [-5.11, 3.613, -0.639], [-5.11, 7.227, -0.639], [-2.555, 3.613, -0.639], [-2.555, 7.227, -0.639], [0.0, 3.613, -0.639], [0.0, 7.227, -0.639], [-5.11, 2.71, 0.639], [-5.11, 6.323, 0.639], [-2.555, 2.71, 0.639], [-2.555, 6.323, 0.639], [-7.665, 2.71, 0.639], [-7.665, 6.323, 0.639], [-3.832, 5.42, 0.639], [-3.832, 1.807, 0.639], [-1.278, 5.42, 0.639], [-1.278, 1.807, 0.639], [-6.387, 5.42, 0.639], [-6.387, 1.807, 0.639], [-3.832, 4.517, 1.916], [-3.832, 0.903, 1.916], [-1.278, 4.517, 1.916], [-1.278, 0.903, 1.916], [-6.387, 4.517, 1.916], [-6.387, 0.903, 1.916], [-2.555, 0.0, 1.916], [-2.555, 3.613, 1.916], [0.0, 0.0, 1.916], [0.0, 3.613, 1.916], [-5.11, 0.0, 1.916], [-5.11, 3.613, 1.916], [-2.555, 6.323, 3.194], [-2.555, 2.71, 3.194], [0.0, 6.323, 3.194], [0.0, 2.71, 3.194], [-5.11, 6.323, 3.194], [-5.11, 2.71, 3.194], [-1.278, 1.807, 3.194], [-1.278, 5.42, 3.194], [-6.387, 1.807, 3.194], [-6.387, 5.42, 3.194], [-3.832, 1.807, 3.194], [-3.832, 5.42, 3.194], [-5.107, 3.616, 4.453], [-5.108, -0.003, 4.458], [-2.547, 3.617, 4.461], [-3.828, 4.512, 4.466], [-3.829, 0.896, 4.469], [-2.551, -0.005, 4.468], [0.005, 3.615, 4.464], [-7.666, 0.004, 4.46], [-1.28, 0.902, 4.475], [-6.385, 4.515, 4.469], [-6.386, 0.896, 4.465], [-1.271, 4.519, 4.479], [-3.831, 5.409, 5.728], [-5.109, 6.311, 5.74], [-5.098, 2.7, 5.735], [-3.821, 1.8, 5.725], [-6.381, 1.801, 5.725], [-6.387, 5.414, 5.728], [0.002, 2.696, 5.751], [-1.27, 1.8, 5.737], [-2.545, 2.699, 5.75], [-2.553, 6.308, 5.759], [-1.275, 5.415, 5.742], [-7.666, 6.313, 5.749], [-5.106, 3.6, 6.97], [-5.1, -0.012, 6.972], [0.003, 3.602, 6.989], [-2.551, -0.01, 6.994], [-2.549, 3.601, 6.995], [0.002, -0.008, 6.99], [-6.387, 4.495, 7.019], [-6.386, 0.88, 7.017], [-3.821, 0.886, 7.014], [-3.826, 4.493, 7.021], [-1.277, 0.888, 7.035], [-1.272, 4.501, 7.039], [-5.108, 2.649, 8.286], [-6.379, 5.393, 8.289], [-6.378, 1.782, 8.286], [-5.107, 6.259, 8.29], [-3.831, 5.394, 8.288], [-3.835, 1.783, 8.289], [-1.275, 1.787, 8.315], [-1.27, 5.402, 8.316], [-2.556, 2.661, 8.351], [0.008, 2.658, 8.342], [-2.554, 6.276, 8.35], [0.012, 6.275, 8.342], [-5.109, 3.714, 9.318], [-5.107, 0.098, 9.324], [-7.642, 3.733, 9.404], [-2.57, 3.736, 9.407], [-7.639, 0.12, 9.405], [-2.569, 0.122, 9.409], [-6.356, 4.441, 9.57], [-3.858, 4.438, 9.569], [-6.353, 0.831, 9.571], [-3.858, 0.826, 9.574], [-1.274, 4.436, 9.613], [-1.272, 0.824, 9.614], [-5.11, 4.786, 11.612], [-5.11, 1.173, 11.615], [-1.283, 4.774, 11.822], [-1.283, 1.161, 11.823], [-7.014, 6.565, 12.476], [-7.014, 2.952, 12.476], [-3.211, 2.951, 12.49], [-3.212, 6.564, 12.49], [-7.036, 4.762, 14.145], [-3.204, 4.762, 14.155], [-7.036, 1.149, 14.145], [-3.203, 1.149, 14.156], [-5.121, 6.572, 14.801], [-5.121, 2.959, 14.801], [-1.284, 2.957, 14.83], [-1.284, 6.57, 14.83], [-7.036, 1.145, 17.061], [-3.209, 1.145, 17.063], [-7.036, 4.758, 17.061], [-3.209, 4.758, 17.063], [-5.122, 6.566, 17.737], [-1.288, 6.566, 17.737], [-5.122, 2.953, 17.737], [-1.288, 2.953, 17.737], [-5.125, 1.146, 19.413], [-1.292, 1.146, 19.415], [-5.125, 4.759, 19.413], [-1.292, 4.759, 19.415], [-3.212, 6.564, 20.091], [-7.038, 6.564, 20.093], [-3.212, 2.951, 20.091], [-7.038, 2.951, 20.093]]}, "structure_relaxed_in_r2scan": {"lattice_angstrom": [[0.0, 7.227, 0.0], [-7.665, 0.0, 0.0], [-1.287, -0.004, 36.441]], "species": ["Sc", "Sc", "Sc", "Sc", "Ga", "Ga", "Ga", "Ga", "Ga", "Ga", "Ga", "Ga", "Sc", "Sc", "Sc", "Sc", "N", "N", "N", "N", "N", "N", "B", "B", "B", "B", "B", "B", "N", "N", "N", "N", "B", "B", "B", "B", "N", "B", "N", "B", "N", "N", "N", "N", "N", "N", "B", "B", "B", "B", "B", "B", "N", "N", "B", "N", "B", "B", "N", "B", "N", "B", "B", "N", "N", "N", "N", "N", "N", "B", "N", "B", "B", "B", "B", "B", "N", "N", "N", "N", "N", "N", "B", "B", "B", "B", "B", "B", "N", "N", "N", "N", "N", "N", "B", "B", "B", "B", "B", "B", "N", "N", "N", "N", "N", "N", "B", "B", "B", "B", "B", "B", "N", "N", "N", "N", "N", "N", "B", "B", "B", "B", "B", "B", "N", "N", "N", "N", "N", "N", "B", "B", "B", "B", "B", "B", "N", "N", "N", "N", "N", "N", "B", "B", "B", "B", "B", "B", "B", "B", "B", "N", "N", "B", "B", "B", "N", "N", "N", "N", "B", "N", "N", "B", "B", "B", "N", "B", "N", "N", "B", "N", "B", "B", "B", "B", "B", "B", "N", "N", "N", "N", "N", "N", "N", "B", "B", "N", "B", "B", "B", "B", "N", "N", "N", "N", "B", "B", "B", "B", "B", "B", "N", "N", "N", "N", "N", "N", "Sc", "Sc", "Sc", "Sc", "Ga", "Ga", "Ga", "Ga", "Ga", "Ga", "Ga", "Ga", "Sc", "Sc", "Sc", "Sc", "Sc", "Sc", "Sc", "Sc", "Ga", "Ga", "Ga", "Ga", "Ga", "Ga", "Ga", "Ga", "Sc", "Sc", "Sc", "Sc"], "cartesian_positions_angstrom": [[0.002, 1.32, -14.567], [0.002, 4.933, -14.567], [-3.829, 4.951, -14.45], [-3.83, 1.338, -14.45], [-1.896, 3.131, -13.794], [-1.896, 6.744, -13.794], [-5.764, 3.131, -13.796], [-5.764, 6.744, -13.796], [-1.893, 1.326, -12.134], [-1.894, 4.94, -12.133], [-5.765, 4.94, -12.135], [-5.766, 1.326, -12.136], [0.004, 3.148, -11.603], [0.003, 6.76, -11.604], [-3.829, 3.146, -11.462], [-3.83, 6.761, -11.461], [-7.66, 2.674, -9.542], [-7.667, 6.289, -9.545], [-5.063, 2.685, -9.537], [-2.598, 6.298, -9.536], [-2.598, 2.682, -9.538], [-5.066, 6.292, -9.536], [-6.368, 5.508, -9.551], [-1.297, 1.896, -9.551], [-6.361, 1.893, -9.55], [-1.3, 5.507, -9.551], [-3.83, 5.585, -9.256], [-3.832, 1.972, -9.255], [-6.381, 4.499, -8.342], [-1.282, 0.89, -8.34], [-6.381, 0.885, -8.342], [-1.284, 4.5, -8.341], [-0.001, 3.618, -8.346], [-7.666, 0.004, -8.346], [-2.549, 7.232, -8.304], [-5.113, 3.619, -8.306], [-3.83, 4.49, -8.271], [-5.113, 7.231, -8.307], [-3.831, 0.878, -8.268], [-2.549, 3.616, -8.306], [-7.662, 2.708, -7.035], [0.001, 6.328, -7.031], [-2.554, 6.319, -7.007], [-5.118, 2.71, -7.008], [-5.113, 6.324, -7.007], [-2.554, 2.712, -7.005], [-1.275, 1.814, -7.036], [-6.392, 5.425, -7.038], [-6.391, 1.806, -7.038], [-1.272, 5.428, -7.041], [-3.835, 5.429, -6.982], [-3.834, 1.822, -6.985], [-1.279, 0.904, -5.757], [-1.279, 4.52, -5.76], [-7.669, 3.611, -5.756], [-6.39, 4.514, -5.76], [-2.55, -0.002, -5.742], [-5.114, 3.614, -5.742], [-6.388, 0.9, -5.758], [-7.667, 0.0, -5.754], [-3.831, 4.519, -5.736], [-5.114, 0.002, -5.742], [-2.549, 3.614, -5.74], [-3.831, 0.908, -5.741], [-2.552, 6.319, -4.466], [-7.663, 2.707, -4.471], [0.003, 6.323, -4.471], [-5.117, 2.708, -4.466], [-5.115, 6.324, -4.467], [-6.391, 1.801, -4.476], [-2.55, 2.708, -4.466], [-6.39, 5.416, -4.475], [-1.271, 5.419, -4.474], [-1.274, 1.804, -4.474], [-3.835, 5.422, -4.462], [-3.833, 1.809, -4.464], [-1.278, 4.517, -3.194], [-1.278, 0.903, -3.194], [-6.387, 4.517, -3.194], [-6.387, 0.903, -3.194], [-3.832, 4.517, -3.194], [-3.832, 0.903, -3.194], [0.0, 0.0, -3.194], [0.0, 3.613, -3.194], [-5.11, 0.0, -3.194], [-5.11, 3.613, -3.194], [-2.555, 0.0, -3.194], [-2.555, 3.613, -3.194], [0.0, 6.323, -1.916], [0.0, 2.71, -1.916], [-5.11, 6.323, -1.916], [-5.11, 2.71, -1.916], [-2.555, 6.323, -1.916], [-2.555, 2.71, -1.916], [-6.387, 1.807, -1.916], [-6.387, 5.42, -1.916], [-3.832, 1.807, -1.916], [-3.832, 5.42, -1.916], [-1.278, 1.807, -1.916], [-1.278, 5.42, -1.916], [-6.387, 0.903, -0.639], [-6.387, 4.517, -0.639], [-3.832, 0.903, -0.639], [-3.832, 4.517, -0.639], [-1.278, 0.903, -0.639], [-1.278, 4.517, -0.639], [-5.11, 3.613, -0.639], [-5.11, 7.227, -0.639], [-2.555, 3.613, -0.639], [-2.555, 7.227, -0.639], [0.0, 3.613, -0.639], [0.0, 7.227, -0.639], [-5.11, 2.71, 0.639], [-5.11, 6.323, 0.639], [-2.555, 2.71, 0.639], [-2.555, 6.323, 0.639], [-7.665, 2.71, 0.639], [-7.665, 6.323, 0.639], [-3.832, 5.42, 0.639], [-3.832, 1.807, 0.639], [-1.278, 5.42, 0.639], [-1.278, 1.807, 0.639], [-6.387, 5.42, 0.639], [-6.387, 1.807, 0.639], [-3.832, 4.517, 1.916], [-3.832, 0.903, 1.916], [-1.278, 4.517, 1.916], [-1.278, 0.903, 1.916], [-6.387, 4.517, 1.916], [-6.387, 0.903, 1.916], [-2.555, 0.0, 1.916], [-2.555, 3.613, 1.916], [0.0, 0.0, 1.916], [0.0, 3.613, 1.916], [-5.11, 0.0, 1.916], [-5.11, 3.613, 1.916], [-2.555, 6.323, 3.194], [-2.555, 2.71, 3.194], [0.0, 6.323, 3.194], [0.0, 2.71, 3.194], [-5.11, 6.323, 3.194], [-5.11, 2.71, 3.194], [-1.278, 1.807, 3.194], [-1.278, 5.42, 3.194], [-6.387, 1.807, 3.194], [-6.387, 5.42, 3.194], [-3.832, 1.807, 3.194], [-3.832, 5.42, 3.194], [-5.109, 3.612, 4.465], [-5.111, -0.001, 4.465], [-2.553, 3.609, 4.476], [-3.83, 4.515, 4.466], [-3.832, 0.902, 4.466], [-2.554, -0.002, 4.474], [-0.003, 3.611, 4.475], [-7.669, -0.004, 4.476], [-1.278, 0.9, 4.471], [-6.389, 4.514, 4.468], [-6.392, 0.9, 4.466], [-1.278, 4.513, 4.47], [-3.829, 5.419, 5.743], [-5.111, 6.325, 5.741], [-5.112, 2.711, 5.74], [-3.829, 1.805, 5.743], [-6.393, 1.804, 5.742], [-6.393, 5.418, 5.745], [0.001, 2.71, 5.758], [-1.278, 1.806, 5.754], [-2.557, 2.71, 5.761], [-2.556, 6.321, 5.756], [-1.276, 5.42, 5.752], [-7.663, 6.324, 5.762], [-5.108, 3.623, 6.985], [-5.111, 0.012, 6.985], [-0.006, 3.616, 7.038], [-2.55, 0.002, 7.036], [-2.548, 3.619, 7.039], [-0.006, 0.005, 7.042], [-6.39, 4.51, 7.009], [-6.391, 0.9, 7.007], [-3.829, 0.899, 7.008], [-3.828, 4.513, 7.007], [-1.279, 0.905, 7.034], [-1.276, 4.52, 7.032], [-5.111, 2.685, 8.271], [-6.392, 5.425, 8.304], [-6.391, 1.81, 8.305], [-5.11, 6.297, 8.269], [-3.83, 5.423, 8.306], [-3.829, 1.812, 8.305], [-1.276, 1.817, 8.344], [-1.28, 5.43, 8.344], [-2.563, 2.696, 8.344], [0.01, 2.697, 8.346], [-2.566, 6.309, 8.344], [0.006, 6.309, 8.347], [-5.109, 3.778, 9.257], [-5.109, 0.165, 9.256], [-7.644, 3.706, 9.551], [-2.577, 3.704, 9.552], [-7.646, 0.093, 9.55], [-2.578, 0.091, 9.551], [-6.343, 4.49, 9.536], [-3.876, 4.491, 9.538], [-6.344, 0.875, 9.537], [-3.877, 0.879, 9.537], [-1.278, 4.487, 9.544], [-1.279, 0.876, 9.545], [-5.12, 4.954, 11.464], [-5.12, 1.34, 11.464], [-1.283, 4.954, 11.608], [-1.283, 1.341, 11.608], [-7.052, 6.746, 12.146], [-7.052, 3.133, 12.146], [-3.182, 3.133, 12.137], [-3.182, 6.746, 12.137], [-7.049, 4.938, 13.805], [-3.184, 4.937, 13.799], [-7.049, 1.324, 13.805], [-3.184, 1.324, 13.799], [-5.116, 6.758, 14.462], [-5.116, 3.144, 14.462], [-1.285, 3.126, 14.572], [-1.285, 6.74, 14.572], [-7.024, 1.324, 16.734], [-3.21, 1.324, 16.733], [-7.024, 4.937, 16.734], [-3.209, 4.937, 16.733], [-5.117, 6.744, 17.373], [-1.284, 6.743, 17.369], [-5.117, 3.131, 17.373], [-1.284, 3.13, 17.369], [-5.116, 1.324, 19.081], [-1.285, 1.323, 19.079], [-5.116, 4.938, 19.081], [-1.285, 4.936, 19.078], [-3.209, 6.744, 19.72], [-7.025, 6.744, 19.719], [-3.209, 3.13, 19.72], [-7.025, 3.13, 19.719]]}}, {"contact_face": "(110)", "contact_strains_percent": [-6.6, -6.7], "area_angstrom2": 55.4, "formula": "B94Ga18N96Sc24", "electron_barrier_eV": 3.34, "hole_barrier_eV": 2.44, "interface_energy_J_per_m2": 2.12, "k_mesh": [4, 4, 1], "largest_force_eV_per_angstrom": 0.316, "relaxation_settled": true, "thickest_mixed_layer_angstrom": 0.0, "contact_atoms": 42, "contact_atoms_over_3.6_angstrom_from_the_semiconductors": 28, "structure_from_the_learned_potential": {"lattice_angstrom": [[5.11, 3.613, 0.0], [-5.11, 7.227, 0.0], [2.54, -3.651, 34.879]], "species": ["Ga", "Ga", "Ga", "Ga", "Ga", "Ga", "Sc", "Sc", "Sc", "Sc", "Sc", "Sc", "N", "N", "N", "N", "N", "B", "B", "B", "B", "N", "B", "B", "B", "N", "N", "B", "N", "N", "N", "B", "N", "B", "B", "N", "N", "B", "N", "N", "B", "N", "B", "B", "B", "N", "B", "B", "B", "B", "N", "N", "B", "N", "N", "N", "N", "B", "B", "N", "B", "N", "B", "B", "N", "B", "N", "B", "N", "B", "N", "N", "N", "N", "N", "N", "N", "B", "B", "B", "B", "B", "B", "N", "N", "N", "N", "N", "N", "B", "B", "B", "B", "B", "B", "N", "N", "N", "N", "N", "N", "B", "B", "B", "B", "B", "B", "N", "N", "N", "N", "N", "N", "B", "B", "B", "B", "B", "B", "N", "N", "N", "N", "N", "N", "B", "B", "B", "B", "B", "B", "N", "N", "N", "N", "N", "N", "B", "B", "B", "B", "B", "B", "N", "B", "B", "B", "N", "N", "N", "B", "N", "B", "B", "N", "B", "B", "N", "N", "B", "N", "N", "N", "B", "N", "B", "B", "B", "N", "B", "B", "B", "B", "N", "N", "N", "N", "N", "B", "B", "B", "N", "B", "N", "N", "N", "N", "B", "N", "B", "B", "B", "N", "B", "B", "B", "B", "N", "N", "N", "N", "N", "Sc", "Sc", "Sc", "Sc", "Sc", "Sc", "Ga", "Ga", "Ga", "Ga", "Ga", "Ga", "Sc", "Sc", "Sc", "Sc", "Sc", "Sc", "Ga", "Ga", "Ga", "Ga", "Ga", "Ga", "Sc", "Sc", "Sc", "Sc", "Sc", "Sc"], "cartesian_positions_angstrom": [[3.646, 4.148, -13.737], [0.138, 5.426, -13.679], [-3.295, 6.742, -13.625], [1.304, 3.211, -13.274], [-0.236, 9.065, -13.138], [-2.222, 4.562, -13.063], [2.25, 5.816, -11.822], [0.333, 0.922, -11.62], [-1.324, 6.954, -11.592], [3.122, 2.876, -11.354], [-0.211, 3.983, -11.278], [1.207, 8.738, -10.44], [0.045, 5.954, -10.036], [-0.133, 10.081, -9.695], [-2.38, 6.377, -9.678], [2.537, 6.308, -9.631], [0.022, 2.616, -9.608], [-1.303, 1.836, -9.585], [1.312, 5.43, -9.507], [-1.226, 5.552, -9.45], [-1.24, 9.129, -9.408], [2.549, 2.628, -9.42], [1.294, 1.902, -9.366], [5.081, 3.615, -8.355], [-2.544, 7.189, -8.354], [-1.275, 4.502, -8.335], [-3.828, 8.072, -8.319], [2.524, 7.21, -8.317], [3.803, 4.515, -8.307], [1.275, 4.489, -8.3], [1.258, 8.059, -8.3], [-0.002, 3.597, -8.286], [-1.243, 8.105, -8.276], [2.562, 3.608, -8.24], [0.02, 7.369, -8.048], [-2.552, 6.302, -7.053], [-0.007, 9.929, -7.044], [-3.833, 5.418, -7.037], [2.558, 6.309, -7.033], [-0.001, 2.696, -7.03], [-1.283, 1.798, -7.021], [-0.01, 6.294, -7.028], [1.288, 5.413, -7.0], [-1.294, 5.405, -7.003], [1.279, 1.791, -6.994], [2.554, 2.698, -6.981], [-1.276, 9.049, -6.968], [-0.004, -0.005, -5.75], [-2.559, 3.601, -5.744], [-2.558, 7.216, -5.75], [1.274, 8.12, -5.745], [3.828, 4.507, -5.752], [0.002, 3.606, -5.741], [-1.281, 4.502, -5.75], [1.272, 4.511, -5.741], [1.275, 0.889, -5.745], [-1.28, 8.124, -5.736], [2.55, 3.607, -5.715], [-0.004, 7.233, -5.706], [-2.559, 6.319, -4.48], [-1.273, 1.8, -4.466], [-0.004, 9.933, -4.477], [-1.285, 5.416, -4.461], [-3.835, 5.42, -4.467], [0.003, 2.706, -4.48], [1.278, 1.8, -4.458], [-0.003, 6.317, -4.471], [1.276, 5.415, -4.458], [2.552, 6.314, -4.475], [-1.282, 9.034, -4.452], [2.549, 2.705, -4.458], [1.278, 8.13, -3.194], [1.278, 0.903, -3.194], [3.832, 4.517, -3.194], [-1.278, 4.517, -3.194], [-1.278, 8.13, -3.194], [1.278, 4.517, -3.194], [-2.555, 7.227, -3.194], [2.555, 3.613, -3.194], [0.0, 3.613, -3.194], [0.0, 7.227, -3.194], [-5.11, 7.227, -3.194], [-2.555, 3.613, -3.194], [-2.555, 6.323, -1.916], [2.555, 2.71, -1.916], [0.0, 2.71, -1.916], [0.0, 6.323, -1.916], [0.0, 9.936, -1.916], [2.555, 6.323, -1.916], [-1.278, 9.033, -1.916], [-1.278, 1.807, -1.916], [1.278, 5.42, -1.916], [-3.832, 5.42, -1.916], [1.278, 1.807, -1.916], [-1.278, 5.42, -1.916], [-1.278, 8.13, -0.639], [3.832, 4.517, -0.639], [1.278, 4.517, -0.639], [1.278, 8.13, -0.639], [1.278, 0.903, -0.639], [-1.278, 4.517, -0.639], [-5.11, 7.227, -0.639], [0.0, 3.613, -0.639], [-2.555, 3.613, -0.639], [-2.555, 7.227, -0.639], [2.555, 3.613, -0.639], [0.0, 7.227, -0.639], [0.0, 9.936, 0.639], [0.0, 2.71, 0.639], [2.555, 6.323, 0.639], [-2.555, 6.323, 0.639], [2.555, 2.71, 0.639], [0.0, 6.323, 0.639], [1.278, 1.807, 0.639], [1.278, 5.42, 0.639], [-1.278, 5.42, 0.639], [-1.278, 9.033, 0.639], [-1.278, 1.807, 0.639], [-3.832, 5.42, 0.639], [1.278, 0.903, 1.916], [1.278, 4.517, 1.916], [-1.278, 4.517, 1.916], [-1.278, 8.13, 1.916], [3.832, 4.517, 1.916], [1.278, 8.13, 1.916], [2.555, 3.613, 1.916], [-2.555, 3.613, 1.916], [0.0, 7.227, 1.916], [-5.11, 7.227, 1.916], [0.0, 3.613, 1.916], [-2.555, 7.227, 1.916], [2.555, 2.71, 3.194], [2.555, 6.323, 3.194], [0.0, 6.323, 3.194], [0.0, 9.936, 3.194], [0.0, 2.71, 3.194], [-2.555, 6.323, 3.194], [-1.278, 1.807, 3.194], [-1.278, 5.42, 3.194], [-3.832, 5.42, 3.194], [1.278, 1.807, 3.194], [1.278, 5.42, 3.194], [-1.278, 9.033, 3.194], [1.282, 4.514, 4.461], [2.558, 3.615, 4.452], [0.006, 3.614, 4.46], [0.002, 7.222, 4.464], [-1.278, 8.122, 4.468], [1.277, 8.124, 4.474], [-1.276, 4.511, 4.477], [-0.0, -0.001, 4.463], [3.834, 4.512, 4.475], [-2.552, 3.607, 4.466], [-2.557, 7.22, 4.463], [1.278, 0.895, 4.479], [-1.275, 9.039, 5.702], [1.28, 5.412, 5.724], [2.56, 2.703, 5.732], [-0.001, 6.313, 5.744], [-1.276, 5.413, 5.739], [0.004, 2.698, 5.744], [2.557, 6.314, 5.749], [-0.003, 9.932, 5.744], [-3.833, 5.414, 5.744], [-2.553, 6.312, 5.75], [-1.275, 1.802, 5.748], [1.28, 1.798, 5.747], [2.559, 3.632, 6.967], [1.279, 4.508, 6.989], [0.005, 3.6, 6.996], [0.012, 7.223, 6.999], [-2.56, 3.606, 7.02], [-2.576, 7.212, 7.003], [-1.279, 4.506, 7.03], [-1.291, 8.101, 7.022], [1.282, 8.12, 7.031], [3.826, 4.515, 7.041], [1.273, 0.886, 7.05], [-0.008, 0.0, 7.037], [-1.258, 9.174, 8.047], [1.297, 5.428, 8.243], [2.59, 2.688, 8.276], [-1.279, 5.409, 8.285], [-0.004, 6.302, 8.3], [2.539, 6.333, 8.307], [-0.017, 9.861, 8.29], [0.002, 2.661, 8.328], [1.251, 9.019, 8.31], [-2.552, 6.31, 8.335], [1.286, 1.773, 8.356], [3.804, 5.418, 8.358], [0.028, 3.726, 9.37], [1.28, 4.453, 9.423], [2.597, 3.705, 9.431], [-2.516, 7.366, 9.448], [0.027, 7.248, 9.499], [2.53, 7.257, 9.592], [-1.251, 4.431, 9.617], [1.255, 8.124, 9.622], [-3.675, 8.185, 9.682], [3.711, 4.663, 9.69], [-1.243, 7.775, 10.029], [-0.095, 10.5, 10.436], [-1.473, 5.826, 11.284], [1.888, 4.745, 11.348], [-2.657, 8.81, 11.572], [-0.885, 2.74, 11.596], [1.011, 7.62, 11.774], [-3.481, 6.548, 13.04], [3.763, 4.044, 13.128], [0.158, 5.362, 13.287], [1.256, 3.121, 13.607], [-0.542, 9.028, 13.62], [-2.086, 4.361, 13.625], [0.531, 0.888, 15.069], [-1.352, 6.88, 14.98], [2.291, 5.66, 14.957], [-3.787, 5.14, 15.8], [-0.331, 3.996, 15.857], [3.09, 2.776, 15.85], [0.555, 6.494, 17.114], [-1.129, 1.683, 17.157], [-2.843, 7.735, 17.185], [1.735, 4.399, 17.678], [0.053, 10.399, 17.686], [-1.702, 5.614, 17.705], [0.884, 2.148, 19.03], [-0.769, 8.106, 19.007], [2.649, 6.93, 18.97], [-3.379, 6.473, 19.917], [0.163, 5.222, 19.868], [3.543, 3.963, 19.779]]}, "structure_relaxed_in_r2scan": {"lattice_angstrom": [[5.11, 3.613, 0.0], [-5.11, 7.227, 0.0], [2.56, -3.7, 34.836]], "species": ["Ga", "Ga", "Ga", "Ga", "Ga", "Ga", "Sc", "Sc", "Sc", "Sc", "Sc", "Sc", "N", "N", "N", "N", "N", "B", "B", "B", "B", "N", "B", "B", "B", "N", "N", "B", "N", "N", "N", "B", "N", "B", "B", "N", "N", "B", "N", "N", "B", "N", "B", "B", "B", "N", "B", "B", "B", "B", "N", "N", "B", "N", "N", "N", "N", "B", "B", "N", "B", "N", "B", "B", "N", "B", "N", "B", "N", "B", "N", "N", "N", "N", "N", "N", "N", "B", "B", "B", "B", "B", "B", "N", "N", "N", "N", "N", "N", "B", "B", "B", "B", "B", "B", "N", "N", "N", "N", "N", "N", "B", "B", "B", "B", "B", "B", "N", "N", "N", "N", "N", "N", "B", "B", "B", "B", "B", "B", "N", "N", "N", "N", "N", "N", "B", "B", "B", "B", "B", "B", "N", "N", "N", "N", "N", "N", "B", "B", "B", "B", "B", "B", "N", "B", "B", "B", "N", "N", "N", "B", "N", "B", "B", "N", "B", "B", "N", "N", "B", "N", "N", "N", "B", "N", "B", "B", "B", "N", "B", "B", "B", "B", "N", "N", "N", "N", "N", "B", "B", "B", "N", "B", "N", "N", "N", "N", "B", "N", "B", "B", "B", "N", "B", "B", "B", "B", "N", "N", "N", "N", "N", "Sc", "Sc", "Sc", "Sc", "Sc", "Sc", "Ga", "Ga", "Ga", "Ga", "Ga", "Ga", "Sc", "Sc", "Sc", "Sc", "Sc", "Sc", "Ga", "Ga", "Ga", "Ga", "Ga", "Ga", "Sc", "Sc", "Sc", "Sc", "Sc", "Sc"], "cartesian_positions_angstrom": [[3.649, 4.188, -13.698], [0.133, 5.594, -13.588], [-3.332, 6.879, -13.603], [1.199, 3.296, -13.233], [-0.243, 9.143, -13.127], [-2.211, 4.707, -12.98], [2.394, 5.84, -11.757], [0.261, 0.928, -11.408], [-1.454, 7.088, -11.412], [3.044, 2.869, -11.318], [-0.154, 4.18, -11.102], [1.173, 8.69, -10.351], [0.013, 6.247, -9.694], [-0.14, 10.123, -9.699], [-2.45, 6.399, -9.634], [2.544, 6.341, -9.616], [0.014, 2.621, -9.609], [-1.304, 1.861, -9.556], [1.303, 5.452, -9.568], [-1.271, 5.629, -9.356], [-1.257, 9.107, -9.471], [2.543, 2.687, -9.414], [1.322, 1.902, -9.427], [5.085, 3.639, -8.366], [-2.566, 7.239, -8.344], [-1.279, 4.506, -8.335], [-3.836, 8.114, -8.299], [2.52, 7.233, -8.327], [3.805, 4.544, -8.29], [1.271, 4.517, -8.303], [1.257, 8.068, -8.276], [0.012, 3.611, -8.296], [-1.256, 8.132, -8.275], [2.559, 3.637, -8.26], [0.002, 7.259, -8.233], [-2.554, 6.32, -7.049], [-0.001, 9.943, -7.047], [-3.84, 5.421, -7.067], [2.553, 6.323, -7.033], [-0.004, 2.713, -7.024], [-1.289, 1.813, -7.018], [-0.01, 6.31, -7.01], [1.276, 5.421, -7.014], [-1.286, 5.428, -7.0], [1.282, 1.809, -7.006], [2.556, 2.714, -6.984], [-1.268, 9.045, -7.002], [0.004, 0.004, -5.762], [-2.57, 3.606, -5.753], [-2.559, 7.221, -5.756], [1.275, 8.136, -5.754], [3.834, 4.516, -5.742], [-0.0, 3.62, -5.745], [-1.291, 4.508, -5.755], [1.279, 4.516, -5.74], [1.282, 0.906, -5.743], [-1.279, 8.126, -5.737], [2.558, 3.61, -5.729], [0.002, 7.233, -5.731], [-2.554, 6.322, -4.474], [-1.278, 1.807, -4.471], [0.004, 9.939, -4.477], [-1.283, 5.415, -4.471], [-3.833, 5.418, -4.476], [-0.004, 2.713, -4.473], [1.274, 1.81, -4.464], [-0.008, 6.32, -4.465], [1.275, 5.423, -4.467], [2.553, 6.324, -4.469], [-1.272, 9.035, -4.465], [2.556, 2.707, -4.459], [1.278, 8.13, -3.194], [1.278, 0.903, -3.194], [3.832, 4.517, -3.194], [-1.278, 4.517, -3.194], [-1.278, 8.13, -3.194], [1.278, 4.517, -3.194], [-2.555, 7.227, -3.194], [2.555, 3.613, -3.194], [0.0, 3.613, -3.194], [0.0, 7.227, -3.194], [-5.11, 7.227, -3.194], [-2.555, 3.613, -3.194], [-2.555, 6.323, -1.916], [2.555, 2.71, -1.916], [0.0, 2.71, -1.916], [0.0, 6.323, -1.916], [0.0, 9.936, -1.916], [2.555, 6.323, -1.916], [-1.278, 9.033, -1.916], [-1.278, 1.807, -1.916], [1.278, 5.42, -1.916], [-3.832, 5.42, -1.916], [1.278, 1.807, -1.916], [-1.278, 5.42, -1.916], [-1.278, 8.13, -0.639], [3.832, 4.517, -0.639], [1.278, 4.517, -0.639], [1.278, 8.13, -0.639], [1.278, 0.903, -0.639], [-1.278, 4.517, -0.639], [-5.11, 7.227, -0.639], [0.0, 3.613, -0.639], [-2.555, 3.613, -0.639], [-2.555, 7.227, -0.639], [2.555, 3.613, -0.639], [0.0, 7.227, -0.639], [0.0, 9.936, 0.639], [0.0, 2.71, 0.639], [2.555, 6.323, 0.639], [-2.555, 6.323, 0.639], [2.555, 2.71, 0.639], [0.0, 6.323, 0.639], [1.278, 1.807, 0.639], [1.278, 5.42, 0.639], [-1.278, 5.42, 0.639], [-1.278, 9.033, 0.639], [-1.278, 1.807, 0.639], [-3.832, 5.42, 0.639], [1.278, 0.903, 1.916], [1.278, 4.517, 1.916], [-1.278, 4.517, 1.916], [-1.278, 8.13, 1.916], [3.832, 4.517, 1.916], [1.278, 8.13, 1.916], [2.555, 3.613, 1.916], [-2.555, 3.613, 1.916], [0.0, 7.227, 1.916], [-5.11, 7.227, 1.916], [0.0, 3.613, 1.916], [-2.555, 7.227, 1.916], [2.555, 2.71, 3.194], [2.555, 6.323, 3.194], [0.0, 6.323, 3.194], [0.0, 9.936, 3.194], [0.0, 2.71, 3.194], [-2.555, 6.323, 3.194], [-1.278, 1.807, 3.194], [-1.278, 5.42, 3.194], [-3.832, 5.42, 3.194], [1.278, 1.807, 3.194], [1.278, 5.42, 3.194], [-1.278, 9.033, 3.194], [1.279, 4.514, 4.458], [2.558, 3.613, 4.466], [0.001, 3.612, 4.467], [-0.006, 7.23, 4.465], [-1.286, 8.132, 4.47], [1.273, 8.129, 4.469], [-1.276, 4.515, 4.471], [-0.006, -0.003, 4.477], [3.833, 4.519, 4.475], [-2.556, 3.614, 4.47], [-2.563, 7.227, 4.468], [1.271, 0.902, 4.474], [-1.28, 9.041, 5.738], [1.279, 5.421, 5.726], [2.552, 2.711, 5.743], [-0.001, 6.327, 5.74], [-1.278, 5.425, 5.744], [-0.003, 2.708, 5.748], [2.556, 6.325, 5.743], [-0.006, 9.942, 5.754], [-3.844, 5.422, 5.745], [-2.563, 6.322, 5.752], [-1.279, 1.805, 5.762], [1.272, 1.805, 5.755], [2.563, 3.627, 7.01], [1.281, 4.53, 6.985], [0.01, 3.621, 7.004], [0.002, 7.23, 7.014], [-2.564, 3.625, 7.017], [-2.567, 7.234, 7.005], [-1.276, 4.522, 7.028], [-1.289, 8.113, 7.014], [1.277, 8.134, 7.017], [3.83, 4.527, 7.053], [1.274, 0.901, 7.047], [-0.011, 0.001, 7.068], [-1.272, 9.063, 8.231], [1.29, 5.452, 8.263], [2.578, 2.706, 8.28], [-1.267, 5.427, 8.299], [-0.003, 6.325, 8.3], [2.539, 6.357, 8.288], [-0.02, 9.873, 8.273], [-0.004, 2.7, 8.304], [1.244, 9.037, 8.317], [-2.562, 6.316, 8.334], [1.266, 1.815, 8.35], [3.81, 5.444, 8.371], [0.044, 3.739, 9.402], [1.27, 4.496, 9.415], [2.578, 3.672, 9.484], [-2.556, 7.43, 9.376], [0.029, 7.256, 9.56], [2.536, 7.271, 9.567], [-1.259, 4.444, 9.62], [1.27, 8.153, 9.604], [-3.74, 8.208, 9.652], [3.697, 4.693, 9.69], [-1.267, 8.044, 9.696], [-0.128, 10.451, 10.356], [-1.388, 6.004, 11.148], [1.85, 4.766, 11.299], [-2.747, 8.909, 11.428], [-0.94, 2.702, 11.396], [1.165, 7.662, 11.695], [-3.465, 6.585, 12.986], [3.731, 4.007, 13.093], [0.185, 5.512, 13.276], [1.179, 3.214, 13.578], [-0.549, 8.968, 13.487], [-1.973, 4.399, 13.582], [0.525, 0.957, 14.996], [-1.361, 6.929, 15.011], [2.338, 5.715, 14.913], [-3.785, 5.164, 15.693], [-0.287, 4.042, 15.855], [3.081, 2.806, 15.759], [0.575, 6.574, 17.107], [-1.072, 1.735, 17.135], [-2.869, 7.804, 17.174], [1.776, 4.44, 17.645], [0.03, 10.38, 17.622], [-1.718, 5.648, 17.667], [0.922, 2.216, 19.03], [-0.801, 8.162, 19.026], [2.665, 6.967, 18.927], [-3.396, 6.495, 19.867], [0.148, 5.278, 19.799], [3.595, 4.009, 19.757]]}}], "notes_on_the_results": {"notes": ["in cell 1 the two interfaces together hold much more N than the semiconductor's formula gives, as the search could add and remove atoms; a real contact with less N to draw on could have another barrier", "the search could add or remove atoms at the chemical potentials given, as if from a reservoir, and the interface energy includes what that gained; had the two crystals been their only source, with pure elements left over, the same cells would give 2.82 J/m², or less if those elements reacted in turn"]}, "run_times": ["structure search with the learned potential PET-MAD, 7 runs (145 to 240 atoms): 534 to 1,851 s each on 16 vCPUs (AMD EPYC, Intel Xeon).", "r²SCAN relaxation in our DFT code, 3 runs (145 to 240 atoms): 205 to 654 s each on 16 vCPUs (AMD EPYC).", "r²SCAN single point in our DFT code (145 atoms): 346 s on 16 vCPUs (AMD EPYC).", "r²SCAN single point in our DFT code, 2 runs (232 to 240 atoms): 191 to 243 s each on 16 vCPUs (AMD EPYC)."]}